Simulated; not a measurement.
{"formula": "Ca3SbP", "space_group": "C2/m", "property": "Mössbauer parameters", "of": {"nucleus": "121Sb"}, "method": {"name": "r²SCAN+rVV10", "program": "dft", "known_error": "In our tests its isomer shifts missed 16 measured ones by 0.5 mm/s on average, and its quadrupole couplings missed 83 measured ones of various elements, three of them Sb's, by 10% in the median."}, "notes": ["The parameters are for atoms at rest. Velocities are for the γ ray of 37.13 keV. The coupling is eQVzz, for the ground level's tabulated quadrupole moment Q of −543 mb (Stone, IAEA, INDC(NDS)-0833, 2021).", "The isomer shift is against InSb, from the density at the nucleus by a straight line that is fitted to the measured shifts of 16 sites. In our tests that line put InSb itself at +0.47 mm/s, and not at zero. How well it ranks similar crystals hasn't been tested.", "Spin–orbit coupling is left out, which can move the gradients at and beside Sb. In our tests it moved some heavy elements' by next to nothing, and Bi's in Bi₂Se₃ by over half.", "Where the asymmetry is near 1, the signs and Vzz's axis say little.", "The remaining notes are on the crystal's structure and ground state.", "Without spin–orbit coupling, a narrow gap in r²SCAN+rVV10 of a compound of Sb, Te, Hg or Tl can be too wide as well as too narrow."], "caution": "The crystal's structure or ground state is in some doubt; see the notes after the results.", "values": {"sites": {"Sb": {"isomer_shift_mm_per_s": 1.55, "quadrupole_coupling_mm_per_s": -1.69, "Vzz_1e21_V_per_m2": 3.85, "asymmetry": 0.91, "Vzz_axis": "along b"}}}, "structure": {"cell": {"a": 15.674, "b": 4.738, "c": 8.159, "beta": 112.72}, "sites": [["Ca", "2a", 0, 0, 0], ["Ca", "2c", 0, 0, 0.5], ["Ca", "4i", 0.2533, 0, 0.3198], ["Ca", "4i", 0.3567, 0, 0.041], ["Sb", "4i", 0.4081, 0, 0.7066], ["P", "4i", 0.1639, 0, 0.8139]], "relaxed_in": "r²SCAN+rVV10", "starting_structure": "a calculated one from the Alexandria database"}, "ground_state": {"method": "r²SCAN+rVV10", "program": "dft", "energy_above_hull_meV_per_atom": 47, "magnetic_order": "none"}, "notes_on_the_results": {"notes": ["By Löwdin's projections, Sb's valence shell holds 1.58 s and 4.27 p electrons, of which the p orbital along the axis of Vzz holds 1.41 electrons, and the two across it 1.43 each on average. These counts move charge from anions to cations, so they compare only between sites with like neighbours, and to about 0.03 electron. In our tests an imbalance of under 0.2 electron followed the gradient poorly. In a few test crystals an s electron was worth about −19 mm/s of shift, and a p electron +1.", "The remaining notes are on the crystal's structure and ground state.", "The crystal lies 47 meV per atom above another structure of this formula, one from Alexandria in space group Pnma."]}, "run_times": {"this_property": ["r²SCAN+rVV10 single point with electric field gradients (10 atoms, 160 k-points): 11 s on 16 vCPUs (Intel Xeon).", "r²SCAN+rVV10 single point (10 atoms, 160 k-points): 15 s on 16 vCPUs (Intel Xeon).", "Together these used 6.9 vCPU-minutes."]}}